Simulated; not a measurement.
{"formula": "CoCrF6", "space_group": "P-1", "property": "lattice thermal conductivity", "of": {"temperature_K": 300}, "method": {"name": "the phonons' Boltzmann equation with three-phonon, four-phonon and isotope scattering but none by spins, and wave-like tunnelling between branches, on forces from r²SCAN+U", "program": "The DFT code, phono3py 4.13 and FourPhonon 1.3, with our own scripts for the force constants", "known_error": "In our test of r²SCAN near 300 K on 44 crystals that are bonded in three dimensions, it lay typically 13% above single crystals' measured values and 50% above polycrystals', and one in ten was off by a factor of 2. None of those was a metal or a magnet, or held hydrogen."}, "notes": ["The crystal is taken as perfectly ordered, and any mixing of its elements on one kind of site, as in a solid solution, would usually lower the conductivity, and greatly if their masses differ widely.", "The conductivity is a mean over directions, for the perfect lattice as it is at 0 K, whether or not that survives to this temperature.", "The force constants were fitted to the forces in 178 randomly displaced supercells, with Born charges found by perturbation theory with PBEsol+U, on the crystal as relaxed in that, with a U of 3.32 eV on Co and 2.8 eV on Cr.", "The forces are those of the ferrimagnetic state that was calculated, at 0 K. Heat that the spins carry is left out, and so is their scattering of phonons. That scattering would lower the lattice's part, above all where the spins are disordered. In our test at 300 K, MnF₂, MnO and MnTe, and NiO and Fe₂O₃ with a U, came out at 0.7 to 1.4 times their measured conductivities, but Cr₂O₃ at 3.4 times.", "The strongest bonds set the cubic forces' share, which says little of a loosely held atom.", "The carriers' medians are weighted by the heat that each mode carries, and that of the free path needn't be the product of the other two. These medians follow whichever modes still carry the heat, so more scattering can raise them.", "Branches are counted from the lowest at each wavevector.", "The phonons' mesh has 1,331 wavevectors, and a listed mode's share of the heat is that of all its equivalent wavevectors together. The modes nearest Γ also stand for the longer waves that the mesh misses, so their shares, and those of the lowest frequencies, depend on the mesh.", "Tunnelling between branches is in the conductivity, and is left out of the shares of the heat and of the medians.", "An element's sites are numbered in the order in which the structure lists them.", "The heat capacity and the diffusivity too are the vibrations' alone.", "Wavevectors q are in the reciprocal axes of the conventional cell.", "The remaining notes are on the crystal's structure and ground state.", "In our tests on five chlorides and bromides, the gap in r²SCAN with a U was up to 1.5 eV too narrow. We have tested no fluoride, whose gap may be several eV too narrow.", "r²SCAN+U can choose the wrong magnetic order, or give one to a crystal that really has none.", "With a U, an order of the d orbitals can distort a crystal far more than it really does."], "caution": "Some of these results are doubtful; see the notes after them.", "values": {"conductivity_W_per_m_K": 9.8, "conductivity_by_axis_W_per_m_K": {"a": 8.1, "b": 8.6, "c": 12}, "principal_conductivities_W_per_m_K": [8.0, 8.8, 12], "isotopically_pure_conductivity_W_per_m_K": 9.8, "conductivity_in_100_nm_grains_W_per_m_K": 7.4, "conductivity_by_axis_within_one_100_nm_grain_W_per_m_K": {"a": 6.3, "b": 6.7, "c": 8.7}, "frequency_below_which_heat_is_carried_in_100_nm_grains_cm-1": {"50%": 100, "90%": 299}, "percent_of_heat_by_the_lowest_three_branches_in_100_nm_grains": 73, "lattice_thermal_diffusivity_mm2_per_s": 3.4, "isochoric_heat_capacity_MJ_per_m3_K": 2.91, "heat_carriers": {"median_free_path_nm": 19, "median_speed_km_per_s": 3.4, "median_lifetime_ps": 5.3, "percent_of_heat_capacity_that_carries_half_the_heat": 2.5}, "frequency_below_which_heat_is_carried_cm-1": {"50%": 86, "90%": 239}, "percent_of_heat_by_frequency_cm-1": {"0 to 50": 25, "50 to 100": 35, "100 to 150": 20, "150 to 200": 6, "200 to 250": 5, "250 to 300": 2, "300 to 350": 2, "350 to 400": 3, "over 400": 3}, "percent_of_heat_by_branch": {"1": 30, "2": 29, "3": 19, "4": 1, "5": 2, "6": 2, "7 to 24": 16}, "modes_that_carry_the_most_heat": [{"branch": 3, "at": "q = (0, 0, 1/11)", "equivalent_wavevectors": 2, "frequency_cm-1": 40, "speed_km_per_s": 5.9, "lifetime_ps": 40, "percent_of_heat": 1.7}, {"branch": 3, "at": "q = (1/11, 0, 0)", "equivalent_wavevectors": 2, "frequency_cm-1": 33, "speed_km_per_s": 5.8, "lifetime_ps": 33, "percent_of_heat": 1.5}, {"branch": 2, "at": "q = (1/11, 1/11, 1/11)", "equivalent_wavevectors": 2, "frequency_cm-1": 31, "speed_km_per_s": 5.7, "lifetime_ps": 32, "percent_of_heat": 1.4}, {"branch": 2, "at": "q = (0, 1/11, 0)", "equivalent_wavevectors": 2, "frequency_cm-1": 30, "speed_km_per_s": 5.3, "lifetime_ps": 29, "percent_of_heat": 1.1}, {"branch": 1, "at": "q = (1/11, 1/11, 1/11)", "equivalent_wavevectors": 2, "frequency_cm-1": 27, "speed_km_per_s": 5.6, "lifetime_ps": 26, "percent_of_heat": 1.1}, {"branch": 3, "at": "q = (1/11, 1/11, 1/11)", "equivalent_wavevectors": 2, "frequency_cm-1": 34, "speed_km_per_s": 5.1, "lifetime_ps": 31, "percent_of_heat": 1.1}, {"branch": 1, "at": "q = (0, 1/11, 1/11)", "equivalent_wavevectors": 2, "frequency_cm-1": 22, "speed_km_per_s": 3.5, "lifetime_ps": 68, "percent_of_heat": 1.0}, {"branch": 3, "at": "q = (0, 1/11, 0)", "equivalent_wavevectors": 2, "frequency_cm-1": 32, "speed_km_per_s": 4.8, "lifetime_ps": 33, "percent_of_heat": 1.0}], "heat_capacity_weighted_anharmonic_linewidth_percent_of_frequency": 2.0, "cubic_forces_at_classical_thermal_displacements_percent_of_harmonic": 19, "four_phonon_percent_of_heat_carrying_phonons_scattering": 8, "tunnelling_percent_of_conductivity": 5}, "structure": {"cell": {"a": 4.873, "b": 4.903, "c": 5.255, "alpha": 62.89, "beta": 62.55, "gamma": 60.7}, "sites": [["Co", "1a", 0, 0, 0], ["Cr", "1h", 0.5, 0.5, 0.5], ["F", "2i", 0.1208, 0.3788, 0.7535], ["F", "2i", 0.2462, 0.8736, 0.257], ["F", "2i", 0.3872, 0.7489, 0.7462]], "relaxed_in": "r²SCAN+U (U = 2.3 eV on Co and 1 eV on Cr)", "starting_structure": "a calculated one, made by putting other elements into a structure from the Materials Project or the Crystallography Open Database and relaxing it with the learned potential PET-OMat"}, "ground_state": {"method": "r²SCAN+U", "program": "dft", "energy_above_hull_meV_per_atom": 0, "magnetic_order": "ferrimagnetic"}, "notes_on_the_results": {"notes": ["Those differ slightly, which adds to the error of any difference between the runs, and can by itself fail a check.", "The direction of the lowest principal value lies 9° from a.", "The conductivity would be 9% higher without four-phonon scattering, and 1% lower in the relaxation-time approximation.", "Our own correction for the longest sound waves, which phono3py's mesh samples poorly, gives 9% of the conductivity.", "The grains' walls are taken to scatter every phonon. The conductivity in grains includes 0.45 W/(m K) of tunnelling, which was calculated again with the walls' scattering added to the modes' widths. The values by axis within one grain include tunnelling.", "Tunnelling isn't calculated again for the mean values without four-phonon scattering and with one isotope of each element, but is held at 0.44 W/(m K).", "By the fitted force constants, the lowest optical mode at Γ is 137 cm⁻¹, with 100% of its kinetic energy on F (48% on F2 and 42% on F1); and the lowest mode of the waves that double the cell, at q = (0, 1/2, 1/2), is 79 cm⁻¹, with 41% of its kinetic energy on F (21% on F1 and 20% on F2), 32% on Co and 27% on Cr. A mode can be low because its atoms are heavy, so these shares needn't show which atom is held most loosely.", "A separate calculation of its harmonic spectrum, by frozen waves, found no imaginary mode at its own wavevectors.", "The remaining notes are on the crystal's structure and ground state.", "The crystal's relaxation began in space group R-3 with 8 atoms in the primitive cell, and didn't keep that symmetry."]}, "run_times": {"this_property": ["Drawing of randomly displaced supercells: 2 s on 4 vCPUs (AMD EPYC).", "r²SCAN+U single point, 175 runs (spin-polarised): from 12 s (24 atoms, 24 k-points) to 3.8 min (40 atoms, 50 k-points) on 16 vCPUs (AMD EPYC), summing to 2.6 h.", "r²SCAN+U single point, 4 runs (24 atoms, 18 k-points, spin-polarised): 39 to 82 s each on 4 vCPUs (AMD EPYC), summing to 3.8 min.", "r²SCAN+U single point, 3 runs (spin-polarised): from 76 s (32 atoms, 18 k-points) to 12 min (40 atoms, 16 k-points) on 16 vCPUs (AMD EPYC), summing to 21 min.", "PBEsol+U single point, 4 runs (8 atoms, spin-polarised): from 7 s (60 k-points, light settings) to 16 s (5×5×5 k-mesh) on 4 vCPUs (AMD EPYC), summing to 43 s.", "PBEsol+U single point (8 atoms, 480 k-points, spin-polarised): 14 s on 16 vCPUs (AMD EPYC).", "PBEsol+U search for the lowest filling of the orbitals, 2 runs (8 atoms, 3×3×3 k-mesh, spin-polarised, light settings): 5 to 23 s each on 4 vCPUs (AMD EPYC).", "PBEsol+U relaxation, 2 runs (8 atoms, spin-polarised): 21 s (6×6×6 k-mesh, 7 steps) and 22 s (448 k-points, 2 steps) on 16 vCPUs (AMD EPYC).", "PBEsol+U single point with band energies, 3 runs (8 atoms, 448 k-points, spin-polarised): from 12 s (bands at 59 k-points) to 21 s (bands at 656 k-points) on 16 vCPUs (AMD EPYC), summing to 48 s.", "PBEsol+U DFPT permittivity and Born charges with their ground state (8 atoms, 294 k-points, further k-points of its own for the field's response, spin-polarised): 2.6 min on 16 vCPUs (AMD EPYC).", "phono3py and FourPhonon, phonon Boltzmann transport with three-phonon scattering and randomly sampled four-phonon processes, after a fit of force constants to given forces (8 atoms, 1,331 three-phonon q-points): 11 min on 16 vCPUs (Intel Xeon).", "Together these used 52 vCPU-hours."]}}